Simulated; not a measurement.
{"formula": "C8H10N2O7S", "space_group": "P-1", "property": "electric field gradients and quadrupole couplings", "method": {"name": "r²SCAN+rVV10", "program": "dft", "known_error": "In our tests on 74 crystals, 83 quadrupole couplings of various elements lay typically 10% from the measured ones, and within 25% four times in five, though small ones can be far off."}, "notes": ["The gradients are for atoms at rest. Vzz is the tensor's principal value of largest size. A coupling is the size of eQVzz/h, for the isotope's tabulated quadrupole moment Q (Stone, IAEA, INDC(NDS)-0833, 2021). A site's number counts its element's sites in the structure's order.", "Our tests had no ²H, and no ¹⁴N in a molecule. Where water or a CH₃, NH₃ or NH₄ group turns, a measured coupling is an average, and can be far smaller.", "The remaining notes are on the crystal's structure and ground state.", "In a crystal of molecules, the gap in r²SCAN+rVV10 was typically 35 to 45% narrower than by G₀W₀ in our tests."], "caution": "Some of these results are doubtful; see the notes after them.", "structure": {"cell": {"a": 7.123, "b": 8.845, "c": 9.883, "alpha": 82.9, "beta": 71.35, "gamma": 65.45}, "sites": [["C", "2i", 0.0225, 0.2643, 0.0001], ["C", "2i", 0.2006, 0.6933, 0.5977], ["C", "2i", 0.2143, 0.5349, 0.578], ["C", "2i", 0.2303, 0.7942, 0.482], ["C", "2i", 0.2658, 0.4757, 0.4392], ["C", "2i", 0.2774, 0.7366, 0.3444], ["C", "2i", 0.288, 0.3064, 0.4206], ["C", "2i", 0.2974, 0.5787, 0.3225], ["H", "2i", 0.0322, 0.4097, 0.137], ["H", "2i", 0.0522, 0.1015, 0.8567], ["H", "2i", 0.1662, 0.7362, 0.7041], ["H", "2i", 0.1973, 0.3344, 0.6573], ["H", "2i", 0.2189, 0.9173, 0.4982], ["H", "2i", 0.292, 0.1157, 0.8542], ["H", "2i", 0.2573, 0.7262, 0.9934], ["H", "2i", 0.2846, 0.2884, 0.0208], ["H", "2i", 0.3396, 0.5328, 0.2157], ["H", "2i", 0.3548, 0.1469, 0.2786], ["O", "2i", 0.0739, 0.9913, 0.2105], ["O", "2i", 0.1766, 0.4425, 0.6937], ["O", "2i", 0.1881, 0.6807, 0.9447], ["O", "2i", 0.2592, 0.2139, 0.522], ["O", "2i", 0.3414, 0.2622, 0.2862], ["O", "2i", 0.4, 0.7732, 0.069], ["O", "2i", 0.4253, 0.957, 0.2201], ["N", "2i", 0.1279, 0.1566, 0.8934], ["N", "2i", 0.1216, 0.3253, 0.0563], ["S", "2i", 0.294, 0.8743, 0.2013]], "relaxed_in": "r²SCAN+rVV10", "starting_structure": "a measured one from the Crystallography Open Database"}, "values": {"sites": {"C1": {"Vzz_1e21_V_per_m2": 2.44, "asymmetry": 0.9}, "C2": {"Vzz_1e21_V_per_m2": 2.42, "asymmetry": 0.3}, "C3": {"Vzz_1e21_V_per_m2": -3.65, "asymmetry": 0.29}, "C4": {"Vzz_1e21_V_per_m2": 3.53, "asymmetry": 0.2}, "C5": {"Vzz_1e21_V_per_m2": 0.99, "asymmetry": 0.99}, "C6": {"Vzz_1e21_V_per_m2": -1.79, "asymmetry": 0.2}, "C7": {"Vzz_1e21_V_per_m2": 3.4, "asymmetry": 0.87}, "C8": {"Vzz_1e21_V_per_m2": 3.26, "asymmetry": 0.15}, "H1": {"Vzz_1e21_V_per_m2": 3.37, "asymmetry": 0.17, "isotope": "2H", "quadrupole_coupling_size_MHz": 0.233, "highest_NQR_line_MHz": 0.184}, "H2": {"Vzz_1e21_V_per_m2": 2.92, "asymmetry": 0.21, "isotope": "2H", "quadrupole_coupling_size_MHz": 0.202, "highest_NQR_line_MHz": 0.162}, "H3": {"Vzz_1e21_V_per_m2": 2.87, "asymmetry": 0.08, "isotope": "2H", "quadrupole_coupling_size_MHz": 0.199, "highest_NQR_line_MHz": 0.153}, "H4": {"Vzz_1e21_V_per_m2": 2.67, "asymmetry": 0.18, "isotope": "2H", "quadrupole_coupling_size_MHz": 0.184, "highest_NQR_line_MHz": 0.147}, "H5": {"Vzz_1e21_V_per_m2": 2.75, "asymmetry": 0.06, "isotope": "2H", "quadrupole_coupling_size_MHz": 0.19, "highest_NQR_line_MHz": 0.145}, "H6": {"Vzz_1e21_V_per_m2": 3.01, "asymmetry": 0.2, "isotope": "2H", "quadrupole_coupling_size_MHz": 0.208, "highest_NQR_line_MHz": 0.167}, "H7": {"Vzz_1e21_V_per_m2": 2.65, "asymmetry": 0.17, "isotope": "2H", "quadrupole_coupling_size_MHz": 0.183, "highest_NQR_line_MHz": 0.145}, "H8": {"Vzz_1e21_V_per_m2": 3.28, "asymmetry": 0.2, "isotope": "2H", "quadrupole_coupling_size_MHz": 0.227, "highest_NQR_line_MHz": 0.181}, "H9": {"Vzz_1e21_V_per_m2": 2.87, "asymmetry": 0.05, "isotope": "2H", "quadrupole_coupling_size_MHz": 0.198, "highest_NQR_line_MHz": 0.151}, "H10": {"Vzz_1e21_V_per_m2": 2.93, "asymmetry": 0.1, "isotope": "2H", "quadrupole_coupling_size_MHz": 0.203, "highest_NQR_line_MHz": 0.157}, "O1": {"Vzz_1e21_V_per_m2": 12.1, "asymmetry": 0.05, "isotope": "17O", "quadrupole_coupling_size_MHz": 7.47, "highest_NQR_line_MHz": 2.24}, "O2": {"Vzz_1e21_V_per_m2": 13.5, "asymmetry": 0.6, "isotope": "17O", "quadrupole_coupling_size_MHz": 8.33, "highest_NQR_line_MHz": 2.35}, "O3": {"Vzz_1e21_V_per_m2": 14.8, "asymmetry": 0.41, "isotope": "17O", "quadrupole_coupling_size_MHz": 9.18, "highest_NQR_line_MHz": 2.67}, "O4": {"Vzz_1e21_V_per_m2": -13.1, "asymmetry": 0.3, "isotope": "17O", "quadrupole_coupling_size_MHz": 8.12, "highest_NQR_line_MHz": 2.4}, "O5": {"Vzz_1e21_V_per_m2": 13.1, "asymmetry": 0.27, "isotope": "17O", "quadrupole_coupling_size_MHz": 8.13, "highest_NQR_line_MHz": 2.41}, "O6": {"Vzz_1e21_V_per_m2": 12.5, "asymmetry": 0.17, "isotope": "17O", "quadrupole_coupling_size_MHz": 7.73, "highest_NQR_line_MHz": 2.31}, "O7": {"Vzz_1e21_V_per_m2": 12.6, "asymmetry": 0.1, "isotope": "17O", "quadrupole_coupling_size_MHz": 7.82, "highest_NQR_line_MHz": 2.34}, "N1": {"Vzz_1e21_V_per_m2": -6.79, "asymmetry": 0.54, "Vzz_axis": "at 87° to the line to its nearest atom, an H", "isotope": "14N", "quadrupole_coupling_size_MHz": 3.36, "highest_NQR_line_MHz": 2.97}, "N2": {"Vzz_1e21_V_per_m2": -7.88, "asymmetry": 0.35, "Vzz_axis": "at 90° to the line to its nearest atom, an H", "isotope": "14N", "quadrupole_coupling_size_MHz": 3.9, "highest_NQR_line_MHz": 3.26}, "S": {"Vzz_1e21_V_per_m2": -2.29, "asymmetry": 0.48, "isotope": "33S", "quadrupole_coupling_size_MHz": 3.84, "highest_NQR_line_MHz": 1.99}}}, "ground_state": {"method": "r²SCAN+rVV10", "program": "dft", "energy_above_hull_meV_per_atom": 144, "magnetic_order": "none"}, "notes_on_the_results": {"notes": ["By Löwdin's projections, N1's p orbital along the axis of Vzz holds 1.64 electrons, and the two across it 1.30 each on average; N2's p orbital along the axis of Vzz holds 1.65 electrons, and the two across it 1.29 each on average. These counts move charge from anions to cations, so they compare only between sites with like neighbours, and to about 0.03 electron. In our tests such counts followed large changes of a gradient, but not always those of about 10%.", "Where the asymmetry is near 1, Vzz's sign and axis say little.", "The remaining notes are on the crystal's structure and ground state.", "Its volume ends 5% smaller than in the measured structure from which it began. The calculation leaves out thermal and zero-point expansion."]}, "run_times": {"this_property": ["r²SCAN+rVV10 single point with electric field gradients (56 atoms, 90 k-points): 22 s on 16 vCPUs (AMD EPYC).", "r²SCAN+rVV10 single point (56 atoms, 90 k-points): 35 s on 16 vCPUs (AMD EPYC).", "Together these used 15 vCPU-minutes."]}}